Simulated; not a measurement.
{"formula": "NaInGeSe4", "space_group": "I-4", "property": "Bader charges", "method": {"name": "r²SCAN+rVV10, with Bader's analysis of the density", "program": "our DFT code", "known_error": "In our tests on over 100 crystals, our DFT code's and VASP's mean charges of an element differed by 0.01 e in the median, and by about 0.3 e at most, in perchlorates, where our DFT code's match a calculation with all the electrons."}, "notes": ["A Bader charge is not an oxidation state: in a salt it's usually smaller, and in an alloy it also counts how the atoms share the space.", "Our own script averages the atoms' charges, and gives any maximum of the density on a bond between two like atoms of a non-metal or metalloid to those atoms.", "The remaining notes are on the crystal's structure and ground state.", "The gap in r²SCAN+rVV10 is typically 20 to 30% too narrow, by our tests."], "structure": {"cell": {"a": 6.49, "c": 9.147}, "sites": [["Na", "2a", 0, 0, 0], ["In", "2c", 0, 0.5, 0.25], ["Ge", "2b", 0, 0, 0.5], ["Se", "8g", 0.2025, 0.2245, 0.6429]], "relaxed_in": "r²SCAN+rVV10", "starting_structure": "a calculated one, made by putting other elements into a structure from the Materials Project or the Crystallography Open Database and relaxing it with the learned potential PET-OMat"}, "values": {"mean_charges_e": {"Na": 0.86, "In": 1.11, "Ge": 1.05, "Se": -0.75}, "mean_basin_volumes_Å3": {"Na": 10.5, "In": 21.0, "Ge": 15.2, "Se": 36.5}}, "ground_state": {"method": "r²SCAN+rVV10", "program": "our DFT code", "energy_above_hull_meV_per_atom": 14, "magnetic_order": "none"}, "run_times": {"this_property": ["Our DFT code, r²SCAN+rVV10 single point with Bader charges (7 atoms, 192 k-points): 39 s on 4 vCPUs (Intel Xeon)."]}}